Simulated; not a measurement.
{"step": "SiF4* → SiF3* + F*", "face": "tetragonal MoSi₂(110)", "about": "Part of a network of reactions for the thermal atomic layer deposition of MoSi2 on itself. The slab was cut from the crystal at rev-vdW-DF2's lattice (a = 3.215, c = 7.867 Å), and is 6.8 Å thick, with its lowest 50% of atoms held and Mo and Si outermost. In rev-vdW-DF2 its surface energy is 8% above that of the lowest face that was tried, (112), at chemical potentials midway between those of the film's equilibria with its two neighbouring solids. In rev-vdW-DF2's tests of this slab with Cl, CO and an adatom, a finer k-mesh than the energies' moved an energy of adsorption by up to 0.005 eV (0.2%), a wider cell (where the site was the same) by 0.007 eV (0.3%), and more held layers by 0.04 eV (2.1%), where the percentages are of those energies' mean size. The film is taken to be this form of the crystal, though it may grow in another, or be amorphous.", "method": "Plane-wave PAW DFT in our DFT code. rev-vdW-DF2 made the structures and vibrations, from starts that learned potentials proposed, and r²SCAN+rVV10, optB88-vdW and RPBE are single points on those structures. optB88-vdW is close kin to rev-vdW-DF2, so their agreement shows little, and RPBE has no dispersion, so it binds large fragments too weakly. A star marks what is adsorbed. Each fragment is alone in its cell on a clean face, where a film that grows is crowded and rough. Energies are electronic, with no zero-point energy unless they say so. The slab is Mo28Si56, with its lowest 42 atoms held, in a cell of 1.25 nm² by 25 Å, with a dipole correction. Its k-mesh is 2×2 shifted for structures and 3×3 for energies, which are extrapolated from a Gaussian smearing of 0.2 eV. Each energy had a search for lower electronic states. rev-vdW-DF2's also tested for a magnet, and the other methods have spin only where it found one. Wavenumbers are with the slab held still, so by the reduced mass the stretch of a bond to one of its atoms is too low, by up to about half where that atom is much the lighter. Reactants and products are each at their lowest found, and apart, from runs that aren't among those timed here. For a metal complex that any cycle doses, a whole silane, H2, O2, O3 and N2O, that is only among the forms in which it lands from the gas. Free molecules and solids were relaxed in rev-vdW-DF2 too, in cells and meshes of their own, and each method has one cutoff for them and the slab. Atoms count as bonded within 1.22 times the sum of their covalent radii plus 0.1 Å, and hollows of different stacking aren't told apart.", "search": "The learned potential PET-MAD began 18 scans and 40 guesses with the bonds half made, and refined the lowest, which it also tried at 24 other places. Another learned potential climbed from 32 copies of the lowest tops. DFT tried 3 of the lowest paths, and a lower one may exist. Moves between sites and conformers are taken to be faster than the step. One calculator jumped between all these structures, which is the likely cause of any warning on its trajectory's energy.", "known_errors": ["Against 15 barriers of small molecules on Ru, Rh, Ir and NiAl, derived from measurements (three are those of functionals that match molecular beams, one of them RPBE), the mean absolute error was 0.41 eV (46% of the mean size) in rev-vdW-DF2, 0.50 (55%) in r²SCAN+rVV10, 0.35 (39%) in optB88-vdW and 0.16 (18%) in RPBE. On average rev-vdW-DF2 put the 7 from the gas 0.56 eV (77%) too low, the 5 splittings on the surface 0.29 eV (31%) too low and the 3 recombinations 0.28 eV (22%) too high. In rev-vdW-DF2, 29 differences between them of over 0.2 eV (0.87 on average) were 58% off, and 86% had the right sign. So rev-vdW-DF2 missed our pass mark (0.2 eV and 25%, with differences under 50% off and 85% right in sign). RPBE met it. Trends between faces are barely tested. No measured case had a halogen, a precursor or a large ligand, or was on Mo or a silicide.", "A random 162 steps were searched again on PET-MAD alone, about three times as hard and from another seed. In rev-vdW-DF2 its top was over 0.1 eV lower (about 14% of a typical barrier) in 24, and that much higher in 11. Only 10 of the lower ones were converged saddles that lead to the products, and those were at most 0.5 eV lower.", "As a test of the program alone, VASP made r²SCAN+rVV10 single points on the same structures for 1099 steps of smaller fragments without spin. Its barriers differed from our DFT code's by a mean 0.004 eV (0.6% of their mean size), and by at most 0.03."], "outcome": "The top is a saddle that was converged on DFT's forces, with a negative curvature along its mode. DFT relaxations from its two sides gave the structures before and after it. Those could stop at 0.05 eV/Å, so either may be a shelf and no true minimum. It's the highest point of a path of several stages, not all of which DFT followed.", "top_above_the_reactants_eV": {"rev-vdW-DF2": 0.46, "r²SCAN+rVV10": 0.59, "optB88-vdW": 0.48, "RPBE": 0.81, "range": "0.35 eV, 60% of their mean size (0.13 eV without RPBE)"}, "top_above_the_free_molecule_eV": {"rev-vdW-DF2": 0.18, "r²SCAN+rVV10": 0.22, "optB88-vdW": 0.13, "RPBE": 0.95, "range": "0.82 eV, 222% of their mean size (0.09 eV without RPBE)", "signs": "agree"}, "reaction_energy_eV": {"rev-vdW-DF2": -0.52, "r²SCAN+rVV10": -0.33, "optB88-vdW": -0.52, "RPBE": -0.37, "range": "0.19 eV, 44% of their mean size (0.19 eV without RPBE)", "signs": "agree"}, "rates": {"about": "By transition-state theory, at kT/h over the highest in free energy of the top and the two sides, with no tunnelling, diffusion or count of equivalent paths. Where two fragments meet, a constant is per site, and is to be multiplied by both coverages. The adsorbate's atoms vibrate harmonically on a rigid slab, with imaginary modes and those under 50 cm⁻¹ raised to that, which understates the entropy of what is loosely bound.", "°C": [200, 300, 400], "forward": {"rev-vdW-DF2_zero_point_change_to_the_top_eV": -0.06, "rev-vdW-DF2_prefactor_over_the_top_at_300_°C_per_s": "6.4e+11", "log10_rate_constant_per_s": {"rev-vdW-DF2": [7.5, 8.3, 8.9], "r²SCAN+rVV10": [6.1, 7.1, 7.9], "optB88-vdW": [7.3, 8.1, 8.7], "RPBE": [3.8, 5.2, 6.2], "range": [3.7, 3.1, 2.7], "range_without_RPBE": [1.4, 1.2, 1.0]}}, "backward": {"rev-vdW-DF2_zero_point_change_to_the_top_eV": -0.01, "rev-vdW-DF2_prefactor_over_the_top_at_300_°C_per_s": "1.9e+12", "log10_rate_constant_per_s": {"rev-vdW-DF2": [2.0, 3.8, 5.1], "r²SCAN+rVV10": [2.5, 4.3, 5.5], "optB88-vdW": [1.8, 3.6, 4.9], "RPBE": [-0.2, 2.0, 3.6], "range": [2.7, 2.3, 1.9], "range_without_RPBE": [0.7, 0.7, 0.6]}}, "from_the_gas": {"about": "Of an ideal gas that is trapped at every collision, and then either leaves or takes this step, on 15 sites a nm².", "collisions_per_site_and_s_at_10_Pa": [7900.0, 7200.0, 6600.0], "log10_chance_per_collision": {"rev-vdW-DF2": [-5.0, -4.5, -4.1], "r²SCAN+rVV10": [-5.3, -4.8, -4.4], "optB88-vdW": [-4.4, -4.0, -3.7], "RPBE": [-13.2, -11.3, -9.9], "range": [8.8, 7.3, 6.2], "range_without_RPBE": [0.9, 0.8, 0.7]}}}, "in_rev-vdW-DF2": {"apart": {"SiF4*": "no bond to the slab", "F*": "F to 1 Mo", "SiF3*": "Si to 1 Mo"}, "along_the_path": {"before": {"eV_against_the_top_on_the_structures_mesh": -0.39, "parting_F1–Si2_Å": 1.79, "bonded": "F to 1 Mo (×2); Si to 1 Si"}, "top": {"eV_against_the_top_on_the_structures_mesh": 0.0, "parting_F1–Si2_Å": 2.31, "bonded": "F to 1 Mo; Si to 1 Mo"}, "after": {"eV_against_the_top_on_the_structures_mesh": -0.91, "parting_F1–Si2_Å": 4.56, "bonded": "F to 1 Mo; Si to 1 Mo"}}, "at_the_top": {"bonds_to_the_slab_Å": {"F1–Mo(s)": [2.06], "Si2–Mo(s)": [2.62]}, "own_bonds_Å": {"Si2–F3": 1.6, "Si2–F4": 1.6, "Si2–F5": 1.67}, "bader_charge_e": -0.95, "bader_charges_e": {"F1": -0.72, "Si2": 2.31, "F3": -0.85, "F4": -0.84, "F5": -0.85}, "work_function_eV": {"clean": 4.45, "with_it": 5.25}, "d_band_centre_of_the_bonded_atoms_when_clean_eV": -0.11, "largest_move_of_a_slab_atom_Å": 0.21, "wavenumbers_cm-1": "156i 48 73 75 110 123 152 212 275 294 402 424 673 804 887", "structure_Å": "F1 0.00 0.00 1.87; Si2 0.42 2.24 2.28; F3 -0.95 2.07 3.10; F4 1.62 1.59 3.12; F5 0.72 3.86 2.55; Mo(s) -0.17 -0.83 -0.01; Mo(s) 0.66 3.48 -0.02"}}, "notes": ["SiF4* is taken as it lands from the gas, with no full bond from its Si to the slab. A form with one may be much lower, and may be the one in which it lands on another face.", "In RPBE the reactant lies above the free molecule at this structure, so that method's rates here mean little."], "run_times": ["a search for a fragment's poses with the learned potential PET-MAD (89 atoms): 920 s on 16 vCPUs (Intel Xeon).", "a search for a step's saddles with the learned potential PET-MAD (89 atoms): 2,353 s on 16 vCPUs (Intel Xeon).", "rev-vdW-DF2 search for a saddle and its ends in our DFT code, with the learned potential PET-MAD choosing the steps (89 atoms): 985 s on 16 vCPUs (AMD EPYC).", "rev-vdW-DF2 relaxation of a slab in our DFT code (84 atoms): 23 s on 16 vCPUs (AMD EPYC).", "rev-vdW-DF2 single point on a slab in our DFT code, with a search for lower electronic states, 3 runs (84 to 89 atoms): 23 to 313 s each on 16 vCPUs (AMD EPYC).", "r²SCAN+rVV10 single point on a slab in our DFT code, with a search for lower electronic states, 2 runs (84 to 89 atoms): 89 to 163 s each on 16 vCPUs (AMD EPYC).", "optB88-vdW single point on a slab in our DFT code, with a search for lower electronic states, 2 runs (84 to 89 atoms): 34 to 47 s each on 16 vCPUs (AMD EPYC).", "RPBE single point on a slab in our DFT code, with a search for lower electronic states, 2 runs (84 to 89 atoms): 34 to 37 s each on 16 vCPUs (AMD EPYC).", "searches for saddles and their ends with a learned potential, and not DFT (89 atoms): 21 s on one shared H100.", "rev-vdW-DF2 force constants of an adsorbate by finite differences in our DFT code (89 atoms): 455 s on 16 vCPUs (AMD EPYC)."]}